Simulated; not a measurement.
{"material": "amorphous SiO₂/largely crystalline HfO₂ with an oxide layer of 75% Mg and 25% Ge", "family": "dipole layers between amorphous silica and largely crystalline hafnia", "design": {"dopant": "Ge", "codopant": "Mg", "share": 75}, "added_cations_1e14_per_cm2": {"Ge": 1.81, "Mg": 5.44}, "method": "Learned potentials made this structure. NEP89 quenched the two films, and PET-MAD relaxed them, and then, with every mass set to 25 u, melted the middle of the stack at 5000 K, held it at 3200 K for 4.5 ps, cooled it to 1400 K in 9 ps and then to 100 K, and relaxed it. r²SCAN at 500 eV (PAW, Γ point, dipole correction) then relaxed it for up to 12 steps, towards 0.12 eV/Å. Atoms tagged 0 stayed where the potentials put them, and those tagged 2 moved as one body. The undoped stacks' and crystalline oxides' values were calculated beforehand in the DFT code, with the same PAW files. A threshold shift is the vacuum step of a blank, which is the same stack with a layer of HfO₂, less this stack's.", "check_against_measurements": "This method missed its check: for six elements, differences between mean shifts were 0.32 V off, where 0.25 was allowed and predicting no change gives 0.44. That supports a large change's direction, and not its size. The other quantities are unchecked. No measured shift was compared for Ge.", "limits": "There is no silicon channel, gate metal or fixed charge, and the layer was put at the interface by hand. The potentials have no explicit long-range electrostatics. PET-MAD's energies favour large dipoles more than r²SCAN's do, so it probably exaggerates differences between layers. The slab's free faces can set its gap. The melt's height is fixed by an assumed volume for each oxide, which the added thickness mostly repeats.", "note": "This is one small glass. Its step scatters from glass to glass by 0.6 to 1.2 V, depending on the layer, so only the mean of many is a prediction. A state's shares are as the DFT code divides it among the atoms, and another division would give other shares.", "zero_of_the_shifts": "The blank only adds HfO₂ to HfO₂, which should shift nothing, yet its vacuum step lies 0.26 ± 0.05 V from that of the stack with no layer, for an unknown cause. So the zero of these shifts is unsure by about that much, and those from the blank were mostly more negative than the measured ones.", "threshold_shift_of_all_cells_V": {"mean": -0.305, "standard_error": 0.086, "cells": 127, "mean_from_the_stack_with_no_layer": -0.042}, "r2SCAN": {"vacuum_step_hafnia_less_silica_eV": -1.974, "slab_gap_eV": 3.391, "highest_filled_state_shares": {"O": 0.94, "Si": 0.04, "Hf": 0.0, "Mg": 0.01, "Ge": 0.0}, "lowest_empty_state_shares": {"O": 0.39, "Si": 0.0, "Hf": 0.61, "Mg": 0.0, "Ge": 0.0}, "threshold_shift_V": 0.473, "largest_force_left_eV_per_angstrom": 0.117, "dopants": {"Ge": {"effective_coordination_number": 4.45, "oxygen_bond_angstrom": 1.798, "share_of_its_oxygens_on_Si": 0.44, "share_of_its_oxygens_on_Hf": 0.56}, "Mg": {"effective_coordination_number": 3.86, "oxygen_bond_angstrom": 2.022, "share_of_its_oxygens_on_Si": 0.8, "share_of_its_oxygens_on_Hf": 0.55}}, "Si_O_Si_bridges": 37, "oxygens_on_one_Si": 22, "O_O_bonds": 0}, "structure_from_the_learned_potentials": {"cell_angstrom": [10.5, 10.5, 28.0], "elements": "O Si O O O O Si O O O Si O O O Si O O Si O Si O Si O O O Si O Si Si O Si Si O O O O Si O O O O O Si O O O O O Si Si Si Si O O O O O O O O Si O O Si Si Si O O Si O Si O O Hf O Hf Hf Hf Hf O Hf O Hf Hf O O Hf O Hf O Hf O Hf O O Hf O O O Hf O Hf O O O O O O O O O O Hf O O O O O O O O O O O Hf Hf Hf O Hf O O Hf O O O O Hf O Hf O Hf O O O O O O Mg Ge O O O Mg O Mg O Mg O Mg Mg O Ge", "tags": "010100001001101001000101011101000010001111011110110101011011111010010011112211221221121212112222111112212221122121222111122212211112121112222121111111111111111111", "positions_angstrom": [[2.121, 7.28, 5.112], [6.434, 8.488, 9.862], [10.264, 1.556, 7.847], [1.449, 0.511, 13.771], [2.691, 8.242, 7.601], [8.355, 8.876, 6.666], [4.831, 10.38, 5.996], [0.05, 10.174, 5.886], [5.784, 1.439, 11.285], [6.27, 8.581, 8.234], [0.687, 0.964, 6.623], [2.165, 8.821, 13.773], [1.578, 2.503, 9.574], [10.127, 7.461, 5.483], [0.645, 9.558, 13.561], [0.096, 8.623, 7.899], [5.405, 4.219, 6.262], [5.912, 5.45, 9.977], [1.073, 3.748, 7.452], [0.381, 2.865, 8.606], [3.674, 9.359, 5.417], [8.655, 4.076, 10.514], [3.021, 3.514, 5.589], [8.176, 8.181, 13.166], [0.8, 4.905, 5.128], [8.609, 8.357, 14.766], [6.72, 2.626, 13.44], [2.984, 10.332, 13.741], [0.868, 6.426, 5.696], [7.259, 4.61, 9.86], [1.425, 3.586, 5.876], [3.498, 0.993, 8.218], [4.831, 1.484, 5.522], [4.603, 10.494, 7.588], [7.931, 8.95, 10.4], [6.742, 6.724, 6.505], [9.913, 8.779, 6.437], [4.023, 2.496, 7.82], [3.671, 0.887, 9.826], [2.349, 4.632, 11.297], [4.77, 7.848, 14.547], [9.675, 3.693, 9.318], [6.857, 8.356, 6.748], [4.788, 4.618, 10.852], [0.819, 6.36, 13.039], [8.198, 2.697, 11.285], [6.166, 6.984, 10.426], [1.055, 6.288, 7.314], [3.691, 4.728, 12.169], [6.739, 2.785, 15.054], [1.317, 7.613, 8.204], [5.072, 6.353, 14.035], [0.813, 2.128, 5.474], [10.341, 9.535, 12.135], [2.126, 0.716, 7.366], [3.738, 0.055, 12.333], [1.702, 4.158, 14.556], [6.137, 9.443, 5.752], [9.266, 5.223, 11.454], [1.347, 7.161, 9.726], [4.639, 0.321, 11.014], [9.719, 4.544, 14.186], [7.513, 4.135, 15.545], [5.452, 5.758, 6.875], [7.146, 1.807, 12.113], [3.242, 7.932, 6.084], [4.287, 6.706, 6.268], [5.328, 9.444, 10.546], [4.372, 2.923, 6.277], [5.309, 5.519, 8.482], [0.618, 5.34, 14.238], [6.444, 5.827, 13.508], [0.872, 6.338, 15.552], [7.829, 5.721, 16.931], [2.606, 3.482, 20.867], [4.357, 4.896, 21.353], [4.447, 6.054, 17.644], [9.646, 3.283, 18.717], [4.356, 10.144, 21.366], [6.111, 6.008, 21.072], [5.847, 8.875, 18.627], [9.605, 3.478, 20.871], [0.856, 4.894, 21.353], [2.744, 8.682, 18.602], [9.985, 1.801, 17.068], [2.606, 0.756, 21.07], [9.724, 8.535, 18.833], [4.355, 8.77, 22.838], [3.449, 3.674, 15.254], [7.852, 3.521, 22.826], [4.132, 0.74, 17.027], [6.026, 4.715, 17.444], [9.607, 2.228, 22.455], [2.606, 8.73, 20.883], [4.353, 3.524, 22.824], [0.857, 10.142, 21.366], [7.868, 0.394, 12.514], [6.372, 7.21, 17.447], [9.883, 9.883, 17.323], [0.88, 5.994, 17.54], [7.85, 9.564, 19.023], [7.858, 4.894, 21.356], [0.856, 6.328, 22.884], [7.816, 2.08, 18.453], [4.357, 1.085, 22.883], [6.104, 3.484, 20.869], [6.104, 8.732, 20.883], [0.844, 4.61, 19.159], [7.957, 4.578, 19.17], [0.857, 1.084, 22.885], [0.859, 3.523, 22.824], [0.82, 9.953, 19.292], [2.607, 7.475, 22.462], [2.803, 2.305, 16.691], [7.862, 6.328, 22.886], [9.606, 0.751, 21.075], [6.108, 0.756, 21.072], [4.352, 7.433, 19.112], [9.705, 4.489, 17.099], [4.353, 9.087, 17.107], [4.498, 2.159, 18.581], [9.608, 6.006, 21.068], [9.605, 8.728, 20.881], [4.356, 6.329, 22.882], [6.19, 3.309, 18.811], [7.855, 10.142, 21.368], [6.107, 2.232, 22.453], [9.307, 6.875, 17.856], [2.722, 3.28, 18.654], [6.143, 0.137, 17.26], [3.976, 3.585, 13.282], [2.607, 2.233, 22.452], [8.419, 6.841, 15.29], [2.605, 6.008, 21.068], [4.308, 4.666, 19.246], [4.264, 10.078, 19.282], [8.127, 0.484, 17.072], [7.857, 1.083, 22.888], [9.608, 7.474, 22.462], [0.857, 8.77, 22.838], [6.108, 7.477, 22.464], [2.679, 7.204, 17.096], [7.852, 8.768, 22.84], [1.017, 7.488, 18.902], [7.653, 9.372, 15.594], [5.283, 2.512, 15.736], [4.001, 0.12, 14.957], [9.411, 3.207, 15.55], [0.707, 0.639, 17.855], [7.905, 1.705, 15.502], [2.702, 4.74, 17.252], [1.02, 2.077, 18.925], [8.352, 5.684, 13.282], [10.122, 9.026, 14.697], [3.037, 3.642, 9.766], [3.868, 6.16, 12.916], [2.679, 7.332, 15.029], [2.201, 10.363, 17.286], [5.62, 9.204, 15.546], [0.798, 5.962, 11.151], [4.377, 5.539, 15.4], [8.582, 9.404, 11.953]]}, "structure_after_r2SCAN": {"cell_angstrom": [10.5, 10.5, 28.0], "elements": "O Si O O O O Si O O O Si O O O Si O O Si O Si O Si O O O Si O Si Si O Si Si O O O O Si O O O O O Si O O O O O Si Si Si Si O O O O O O O O Si O O Si Si Si O O Si O Si O O Hf O Hf Hf Hf Hf O Hf O Hf Hf O O Hf O Hf O Hf O Hf O O Hf O O O Hf O Hf O O O O O O O O O O Hf O O O O O O O O O O O Hf Hf Hf O Hf O O Hf O O O O Hf O Hf O Hf O O O O O O Mg Ge O O O Mg O Mg O Mg O Mg Mg O Ge", "tags": "010100001001101001000101011101000010001111011110110101011011111010010011112211221221121212112222111112212221122121222111122212211112121112222121111111111111111111", "positions_angstrom": [[2.121, 7.28, 5.112], [6.491, 8.548, 9.84], [10.264, 1.556, 7.847], [1.562, 0.704, 13.666], [2.691, 8.242, 7.601], [8.355, 8.876, 6.666], [4.831, 10.38, 5.996], [0.05, 10.174, 5.886], [5.912, 1.565, 11.131], [6.27, 8.581, 8.234], [0.687, 0.964, 6.623], [2.301, 9.021, 13.619], [1.553, 2.464, 9.586], [10.127, 7.461, 5.483], [0.781, 9.748, 13.396], [0.096, 8.623, 7.899], [5.405, 4.219, 6.262], [5.991, 5.525, 9.94], [1.073, 3.748, 7.452], [0.381, 2.865, 8.606], [3.674, 9.359, 5.417], [8.744, 4.221, 10.443], [3.021, 3.514, 5.589], [8.322, 8.326, 13.005], [0.8, 4.905, 5.128], [8.76, 8.518, 14.593], [6.783, 2.729, 13.314], [3.101, 10.536, 13.652], [0.868, 6.426, 5.696], [7.381, 4.774, 9.766], [1.425, 3.586, 5.876], [3.498, 0.993, 8.218], [4.831, 1.484, 5.522], [4.603, 10.494, 7.588], [8.008, 9.033, 10.29], [6.742, 6.724, 6.505], [9.913, 8.779, 6.437], [4.023, 2.496, 7.82], [3.726, 0.997, 9.82], [2.491, 4.637, 11.182], [4.934, 8.024, 14.288], [9.722, 3.779, 9.25], [6.857, 8.356, 6.748], [4.968, 4.629, 10.848], [1.126, 6.468, 12.91], [8.299, 2.847, 11.216], [6.2, 7.059, 10.415], [1.055, 6.288, 7.314], [3.82, 4.794, 12.062], [6.917, 2.95, 14.909], [1.317, 7.613, 8.204], [5.225, 6.51, 13.831], [0.813, 2.128, 5.474], [10.474, 9.734, 11.974], [2.126, 0.716, 7.366], [3.876, 0.251, 12.27], [1.83, 4.257, 14.501], [6.137, 9.443, 5.752], [9.396, 5.353, 11.368], [1.377, 7.209, 9.724], [4.764, 0.439, 10.949], [9.891, 4.721, 13.998], [7.713, 4.299, 15.355], [5.452, 5.758, 6.875], [7.248, 1.93, 11.995], [3.242, 7.932, 6.084], [4.287, 6.706, 6.268], [5.421, 9.54, 10.532], [4.372, 2.923, 6.277], [5.309, 5.519, 8.482], [0.806, 5.468, 14.098], [6.588, 5.956, 13.317], [1.038, 6.507, 15.377], [8.041, 5.885, 16.77], [2.826, 3.731, 20.627], [4.576, 5.145, 21.113], [4.663, 6.286, 17.431], [9.862, 3.477, 18.494], [4.576, 10.392, 21.126], [6.33, 6.257, 20.832], [6.077, 9.077, 18.399], [9.825, 3.727, 20.631], [1.076, 5.142, 21.113], [2.957, 8.883, 18.374], [10.198, 1.991, 16.85], [2.826, 1.005, 20.83], [9.946, 8.746, 18.602], [4.575, 9.018, 22.598], [3.62, 3.851, 15.154], [8.072, 3.77, 22.585], [4.362, 0.934, 16.908], [6.218, 4.917, 17.221], [9.827, 2.476, 22.214], [2.825, 8.979, 20.643], [4.573, 3.773, 22.583], [1.077, 10.391, 21.126], [7.976, 0.518, 12.383], [6.603, 7.398, 17.289], [10.113, 10.073, 17.083], [1.087, 6.208, 17.349], [8.085, 9.788, 18.794], [8.078, 5.143, 21.116], [1.076, 6.577, 22.643], [8.042, 2.311, 18.234], [4.577, 1.334, 22.643], [6.323, 3.733, 20.629], [6.324, 8.98, 20.643], [1.064, 4.827, 18.942], [8.168, 4.82, 18.921], [1.077, 1.333, 22.644], [1.079, 3.771, 22.583], [1.023, 10.182, 19.064], [2.826, 7.724, 22.222], [2.994, 2.481, 16.572], [8.082, 6.577, 22.646], [9.826, 1.0, 20.835], [6.328, 1.005, 20.832], [4.557, 7.662, 18.906], [9.923, 4.673, 16.887], [4.606, 9.264, 16.891], [4.704, 2.389, 18.44], [9.828, 6.255, 20.828], [9.824, 8.976, 20.641], [4.576, 6.578, 22.642], [6.392, 3.514, 18.576], [8.075, 10.39, 21.128], [6.327, 2.481, 22.213], [9.537, 7.077, 17.647], [2.923, 3.502, 18.466], [6.363, 0.363, 17.102], [4.094, 3.68, 13.205], [2.827, 2.481, 22.212], [8.6, 7.0, 15.112], [2.825, 6.257, 20.827], [4.52, 4.91, 19.023], [4.471, 10.314, 19.031], [8.341, 0.662, 16.869], [8.077, 1.332, 22.648], [9.828, 7.723, 22.222], [1.076, 9.018, 22.598], [6.328, 7.726, 22.224], [2.888, 7.414, 16.87], [8.072, 9.017, 22.599], [1.236, 7.712, 18.695], [7.805, 9.538, 15.417], [5.491, 2.693, 15.659], [4.148, 0.327, 14.834], [9.623, 3.372, 15.343], [0.932, 0.847, 17.621], [8.103, 1.874, 15.309], [2.918, 4.942, 17.049], [1.22, 2.286, 18.717], [8.495, 5.856, 13.168], [10.268, 9.185, 14.521], [3.116, 3.466, 9.756], [3.985, 6.253, 12.767], [2.816, 7.441, 14.736], [2.421, 10.549, 17.073], [5.757, 9.409, 15.271], [0.919, 5.962, 11.073], [4.554, 5.73, 15.214], [8.716, 9.55, 11.795]]}, "run_times": ["melt and quench of 2 cells with the learned potential PET-MAD, 64 runs (162 atoms): 1,965 to 5,062 s each on 4 vCPUs (AMD EPYC, Intel Xeon).", "r²SCAN relaxation, 128 runs (162 atoms): 95 to 1,274 s each on 16 vCPUs (AMD EPYC, Intel Xeon).", "HSE06 single point, 3 runs (162 atoms): 422 to 584 s each on 16 vCPUs (AMD EPYC)."]}